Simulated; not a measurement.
{"formula": "AgGa2Al6", "space_group": "C2/c", "property": "electric field gradients and quadrupole couplings", "method": {"name": "r²SCAN", "program": "dft", "known_error": "In our tests on 74 crystals, 83 quadrupole couplings of various elements lay typically 10% from the measured ones, and within 25% four times in five, though small ones can be far off."}, "notes": ["The gradients are for atoms at rest. Vzz is the tensor's principal value of largest size. A coupling is the size of eQVzz/h, for the isotope's tabulated quadrupole moment Q (Stone, IAEA, INDC(NDS)-0833, 2021). A site's number counts its element's sites in the structure's order."], "caution": "Some of these results are doubtful; see the notes after them.", "values": {"sites": {"Ag": {"Vzz_1e21_V_per_m2": -3.49, "asymmetry": 0.89}, "Ga": {"Vzz_1e21_V_per_m2": 3.11, "asymmetry": 0.43, "isotope": "69Ga", "quadrupole_coupling_size_MHz": 12.9, "highest_NQR_line_MHz": 6.63}, "Al1": {"Vzz_1e21_V_per_m2": -1.26, "asymmetry": 0.42, "Vzz_axis": "towards a neighbouring Ga", "isotope": "27Al", "quadrupole_coupling_size_MHz": 4.47, "highest_NQR_line_MHz": 1.3}, "Al2": {"Vzz_1e21_V_per_m2": -1.62, "asymmetry": 0.9, "Vzz_axis": "at 25° to its shortest bond (to Ag)", "isotope": "27Al", "quadrupole_coupling_size_MHz": 5.74, "highest_NQR_line_MHz": 1.54}, "Al3": {"Vzz_1e21_V_per_m2": 1.19, "asymmetry": 0.71, "Vzz_axis": "at 80° to its shortest bond (to Ag)", "isotope": "27Al", "quadrupole_coupling_size_MHz": 4.23, "highest_NQR_line_MHz": 1.18}}}, "structure": {"cell": {"a": 9.587, "b": 10.332, "c": 6.507, "beta": 99.57}, "sites": [["Ag", "4e", 0, 0.1095, 0.25], ["Ga", "8f", 0.1339, 0.4327, 0.3398], ["Al", "8f", 0.0519, 0.3072, 0.9659], ["Al", "8f", 0.1682, 0.0748, 0.9119], ["Al", "8f", 0.2367, 0.3077, 0.697]], "relaxed_in": "r²SCAN", "starting_structure": "a calculated one from the Alexandria database"}, "ground_state": {"method": "r²SCAN", "program": "dft", "energy_above_hull_meV_per_atom": 140, "magnetic_order": "none"}, "notes_on_the_results": {"notes": ["By Löwdin's projections, Al1's p orbital along the axis of Vzz holds 0.69 electrons, and the two across it 0.66 each on average; Al2's p orbital along the axis of Vzz holds 0.74 electrons, and the two across it 0.64 each on average; Al3's p orbital along the axis of Vzz holds 0.63 electrons, and the two across it 0.71 each on average. These counts move charge from anions to cations, so they compare only between sites with like neighbours, and to about 0.03 electron. In our tests an imbalance of under 0.2 electron followed the gradient poorly.", "At Ag and Ga, a coarser mesh of k-points may change the gradient by up to a quarter, or by 0.04 × 10²¹ V/m² where it is small.", "Where the asymmetry is near 1, Vzz's sign and axis say little."]}, "run_times": {"this_property": ["r²SCAN single point with electric field gradients, 2 runs (18 atoms): 14 s (288 k-points) and 34 s (640 k-points) on 16 vCPUs (Intel Xeon).", "r²SCAN single point (18 atoms, 288 k-points): 25 s on 16 vCPUs (Intel Xeon).", "Together these used 19 vCPU-minutes."]}}